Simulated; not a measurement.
{"formula": "Pd3Ag", "space_group": "Pm-3m", "property": "magnetic moments under pressure", "method": {"name": "r²SCAN, from cells of slightly less and more volume with the shape and atoms relaxed, at 0 K", "program": "dft", "known_error": "In our tests of r²SCAN on three strongly magnetic metals, the net moment's fall with pressure was within 12% of the measured one in two of them, but three times too small in YFe₂, and in 29 crystals whose d ln m/d ln V was 1 or more, another meta-GGA found no magnetic order in half, and typically differed by a factor of two in the rest."}, "caution": "The crystal's structure or ground state is in some doubt; see the notes after the results.", "values": {"log_moment_slope_with_log_volume": 7.73, "hydrostatic_bulk_modulus_GPa": 158}, "structure": {"cell": {"a": 3.953}, "sites": [["Pd", "3c", 0, 0.5, 0.5], ["Ag", "1a", 0, 0, 0]], "relaxed_in": "r²SCAN", "starting_structure": "a calculated one from the Alexandria database"}, "ground_state": {"method": "r²SCAN", "program": "dft", "energy_above_hull_meV_per_atom": 10, "magnetic_order": "ferromagnetic", "kind_of_order_is_decided_in_this_method": false}, "notes_on_the_results": {"notes": ["With 2% less and more volume (steps of 0.02 in ln V), and the shape and atoms relaxed, in the same magnetic order, the pressure changes by +3.34 and −2.99 GPa, which is a bulk modulus of 158 GPa.", "The integral of the spin density's size, which is 0.16 μB per atom, changes by −16.86% when squeezed and by +14.05% when stretched, so d ln m/d ln V is 7.73. The net moment changes by −0.094 and +0.077 μB per formula unit.", "The remaining notes are on the crystal's structure and ground state.", "Learned potentials relaxed some other structures of this formula and put them higher, and DFT didn't calculate them, so one may still be lower.", "The magnetic order is undecided, since the lowest states are too close to rank with confidence. DFT often gives a metal weak moments that the real one lacks, so this one's may not be real."]}, "run_times": {"this_property": ["r²SCAN relaxation in a fixed cell, 3 runs (4 atoms, 3,456 k-points, spin-polarised, 1 step): 8 to 11 s each on 16 vCPUs, summing to 28 s."]}}